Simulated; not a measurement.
{"formula": "KSF5", "space_group": "Cc", "property": "orbital make-up of the electronic states", "method": {"name": "r²SCAN, with Löwdin's projections of the states", "program": "our DFT code", "known_error": "In our tests on 61 crystals, our DFT code and VASP agreed within 0.05 eV on a centre and 1 point on a share nine times in ten, but another choice of orbitals often changes a share by 10 to 60% of itself, and typically moves a centre by 0.1 eV, or by 0.3 for an early metal's d and 0.7 for a metal's p."}, "notes": ["Our DFT code projects the states on free atoms' orbitals, made orthogonal by Löwdin's method, and our own script averages over energy, so counts and shares are approximate.", "A shell's centre is the mean energy of the middle 80% of its filled states, over all its element's atoms, and its marks are the means around their 10% and 90% points. Its count includes its share of the bonds, so a formally empty shell has one too.", "What a shell has below the lowest energy that is counted, as in the 2s bands of N, O and F, is left out, so its count can be short.", "Energies are from the valence-band top, and states are counted down to −12 eV, or −17 for K 3p. A shell may have gaps between its marks, so its centre is a mean and needn't be a level. Weight in a distant band can pull a mark far out, and the centre too.", "The shares of the highest filled and the lowest empty state are means over any states that are degenerate with them. Those within 0.3 eV can differ, since a flatter band nearby can outweigh that state.", "The rest of the states lies in shells that aren't named, such as most elements' outer s, or in no orbital, as between the atoms. Most metals' empty p shells aren't projected on, so their neighbours' counts and shares take in part of that weight.", "The remaining notes are on the crystal's structure and ground state.", "The gap of a halide in r²SCAN is typically 25 to 35% too narrow, by our tests."], "caution": "The crystal's structure or ground state is in some doubt; see the notes after the results.", "structure": {"cell": {"a": 8.011, "b": 6.029, "c": 9.327, "beta": 106.54}, "sites": [["K", "4a", 0, 0.0479, 0], ["S", "4a", 0.0089, 0.4971, 0.2424], ["F", "4a", 0.0818, 0.2296, 0.299], ["F", "4a", 0.1734, 0.3912, 0.8914], ["F", "4a", 0.3237, 0.1208, 0.6171], ["F", "4a", 0.402, 0.0214, 0.8614], ["F", "4a", 0.4157, 0.263, 0.2055]], "relaxed_in": "r²SCAN", "starting_structure": "a calculated one from the Alexandria database"}, "values": {"filled_shells": {"K 3p": {"electrons_per_atom": 6.0, "centre_eV": -10.8, "lower_mark_eV": -10.8, "upper_mark_eV": -10.7}, "S 3p": {"electrons_per_atom": 1.8, "centre_eV": -6.21, "lower_mark_eV": -7.4, "upper_mark_eV": -0.1}, "F 2p": {"electrons_per_atom": 5.4, "centre_eV": -3.62, "lower_mark_eV": -7.0, "upper_mark_eV": -1.9}}, "shares_within_0.3_eV_of_the_valence_band_top_percent": {"F 2p": 59, "S 3p": 17, "the rest": 24}, "shares_within_0.3_eV_of_the_conduction_band_bottom_percent": {"S 3p": 44, "F 2p": 30, "the rest": 26}, "shares_of_the_highest_filled_state_percent": {"F 2p": 60, "S 3p": 16, "the rest": 24}, "shares_of_the_lowest_empty_state_percent": {"S 3p": 41, "F 2p": 29, "the rest": 30}}, "ground_state": {"method": "r²SCAN", "program": "our DFT code", "energy_above_hull_meV_per_atom": 9, "magnetic_order": "none"}, "notes_on_the_results": {"notes": ["The highest energy at which K 3p holds most of the states is −10.66 eV, and the next band begins 3.15 eV above that.", "The remaining notes are on the crystal's structure and ground state.", "The crystal lies 9 meV per atom above another structure of this formula, one built by analogy with a form of RbSF₅, in space group Pnma."]}, "run_times": {"this_property": ["Our DFT code, r²SCAN single point with density of states (14 atoms, 108 k-points, 1,008-point k-mesh for the density of states): 70 s on 16 vCPUs (Intel Xeon)."]}}